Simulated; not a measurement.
{"series": "A radical breaks one of a surface atom's bonds (the etchant: Cl; the surface: Si(100)-(2×1), with one Cl on each dimer atom; the site: 1; the atom's end groups at first: Cl; the atom that the radical attacks: the reacting one; the reacting element: Ge; the kind of bond: one to the solid; the earlier steps' gas: Cl₂)", "what_changes": "the number of earlier steps on that atom, and where an atom has unlike bonds the one that breaks", "about": "These values are gathered from the members' own records, and the series may have further members that aren't given here. A pair of members is compared in the methods that have both. The methods disagree on it if two put it in opposite orders, each by more than any stated margin, and it's otherwise too close to tell if one is within that margin. Signs are counted likewise. A percentage is null where the mean size is within the margin. Agreement between methods doesn't show that they're right.", "quantities": [{"quantity": "the barrier from the lowest earlier minimum on the surface to the saddle, in eV"}, {"quantity": "the largest rise on the whole way from the reactants to the products, any desorption included, in eV"}, {"quantity": "the saddle's energy from the gas, in eV"}, {"quantity": "the adsorption energy, in eV", "methods_and_checks": [{"for": ["0, (*Si)₂(*SiCl)GeCl, bond to *Si (a back bond)", "1, (*Si)₂GeCl₂, bond to *Si (a back bond)", "2, (*Si)GeCl₃, bond to *Si (a back bond)"], "about": "Plane-wave PAW DFT on slabs in the DFT code, with no zero-point terms. A learned potential proposed the structures, r²SCAN+rVV10 converged them, and any other method is a single point on those. For five abstractions of H from silanes and germane by H or Br atoms in the gas, whose measured activation energies are 0.03 to 0.22 eV, r²SCAN+rVV10 and HSE06-D3(BJ) gave no barrier, and CCSD(T) on r²SCAN+rVV10's paths was 67% too low, so all missed our mark. The highest step of one atom's removal didn't predict the measured activation energies of eight whole etches of Si and SiO₂, and missed our mark. Three of those, all by halogens or their atoms, had a stage for which no path to a stable product was found, and the other five were off by 0.8 eV on average (about 80%). RPBE has no dispersion term, so can put a state that dispersion binds, as it does a large adsorbed molecule, far too high. The methods' agreement is therefore also counted without it. A value “on a cluster” is a hybrid's on the slab, corrected to the named method on a cluster that is cut from it, and so isn't independent of that hybrid's."}, {"for": ["0, (*Si)₂(*SiCl)GeCl, bond to *SiCl (a dimer bond)"], "about": "Plane-wave PAW DFT on slabs in the DFT code, with no zero-point terms. A learned potential proposed the structures, r²SCAN+rVV10 converged them, and any other method is a single point on those. For five abstractions of H from silanes and germane by H or Br atoms in the gas, whose measured activation energies are 0.03 to 0.22 eV, r²SCAN+rVV10 and HSE06-D3(BJ) gave no barrier, and CCSD(T) on r²SCAN+rVV10's paths was 67% too low, so all missed our mark. The highest step of one atom's removal didn't predict the measured activation energies of eight whole etches of Si and SiO₂, and missed our mark. Three of those, all by halogens or their atoms, had a stage for which no path to a stable product was found, and the other five were off by 0.8 eV on average (about 80%). RPBE has no dispersion term, so can put a state that dispersion binds, as it does a large adsorbed molecule, far too high. The methods' agreement is therefore also counted without it."}], "agreement": {"margin": 0.03, "all methods but CCSD(T) on a cluster and RPBE and ωB97M-V on a cluster": {"on_each_pair's_order": {"agree": 2, "disagree": 1, "too_close_to_tell": 3}}, "all methods": {"on_each_pair's_order": {"agree": 1, "disagree": 1, "too_close_to_tell": 4}}, "HSE06-D3(BJ) against r²SCAN+rVV10": {"on_each_pair's_order": {"agree": 3, "disagree": 0, "too_close_to_tell": 3}, "mean_difference": 0.095, "mean_absolute_difference_as_percent_of_the_mean_size": 24.5}, "rev-vdW-DF2 against r²SCAN+rVV10": {"on_each_pair's_order": {"agree": 2, "disagree": 0, "too_close_to_tell": 4}, "mean_difference": -0.118, "mean_absolute_difference_as_percent_of_the_mean_size": 30.3}, "RPBE against r²SCAN+rVV10": {"on_each_pair's_order": {"agree": 3, "disagree": 0, "too_close_to_tell": 3}, "mean_difference": 0.297, "mean_absolute_difference_as_percent_of_the_mean_size": 76.8}, "CCSD(T) on a cluster against r²SCAN+rVV10": {"on_each_pair's_order": {"agree": 1, "disagree": 0, "too_close_to_tell": 2}, "mean_difference": 0.3, "mean_absolute_difference_as_percent_of_the_mean_size": 75.6}, "ωB97M-V on a cluster against r²SCAN+rVV10": {"on_each_pair's_order": {"agree": 2, "disagree": 0, "too_close_to_tell": 1}, "mean_difference": 0.2, "mean_absolute_difference_as_percent_of_the_mean_size": 50.4}}}, {"quantity": "the reaction energy, in eV", "methods_and_checks": [{"for": ["0, (*Si)₂(*SiCl)GeCl, bond to *Si (a back bond)", "1, (*Si)₂GeCl₂, bond to *Si (a back bond)", "2, (*Si)GeCl₃, bond to *Si (a back bond)"], "about": "Plane-wave PAW DFT on slabs in the DFT code, with no zero-point terms. A learned potential proposed the structures, r²SCAN+rVV10 converged them, and any other method is a single point on those. For five abstractions of H from silanes and germane by H or Br atoms in the gas, whose measured activation energies are 0.03 to 0.22 eV, r²SCAN+rVV10 and HSE06-D3(BJ) gave no barrier, and CCSD(T) on r²SCAN+rVV10's paths was 67% too low, so all missed our mark. The highest step of one atom's removal didn't predict the measured activation energies of eight whole etches of Si and SiO₂, and missed our mark. Three of those, all by halogens or their atoms, had a stage for which no path to a stable product was found, and the other five were off by 0.8 eV on average (about 80%). RPBE has no dispersion term, so can put a state that dispersion binds, as it does a large adsorbed molecule, far too high. The methods' agreement is therefore also counted without it. A value “on a cluster” is a hybrid's on the slab, corrected to the named method on a cluster that is cut from it, and so isn't independent of that hybrid's."}, {"for": ["0, (*Si)₂(*SiCl)GeCl, bond to *SiCl (a dimer bond)"], "about": "Plane-wave PAW DFT on slabs in the DFT code, with no zero-point terms. A learned potential proposed the structures, r²SCAN+rVV10 converged them, and any other method is a single point on those. For five abstractions of H from silanes and germane by H or Br atoms in the gas, whose measured activation energies are 0.03 to 0.22 eV, r²SCAN+rVV10 and HSE06-D3(BJ) gave no barrier, and CCSD(T) on r²SCAN+rVV10's paths was 67% too low, so all missed our mark. The highest step of one atom's removal didn't predict the measured activation energies of eight whole etches of Si and SiO₂, and missed our mark. Three of those, all by halogens or their atoms, had a stage for which no path to a stable product was found, and the other five were off by 0.8 eV on average (about 80%). RPBE has no dispersion term, so can put a state that dispersion binds, as it does a large adsorbed molecule, far too high. The methods' agreement is therefore also counted without it."}], "agreement": {"margin": 0.03, "all methods but CCSD(T) on a cluster and RPBE and ωB97M-V on a cluster": {"on_each_pair's_order": {"agree": 3, "disagree": 0}}, "all methods": {"on_each_pair's_order": {"agree": 3, "disagree": 0}}, "HSE06-D3(BJ) against r²SCAN+rVV10": {"on_each_pair's_order": {"agree": 3, "disagree": 0}, "mean_difference": 0.113, "mean_absolute_difference_as_percent_of_the_mean_size": 4.8}, "rev-vdW-DF2 against r²SCAN+rVV10": {"on_each_pair's_order": {"agree": 3, "disagree": 0}, "mean_difference": 0.0833, "mean_absolute_difference_as_percent_of_the_mean_size": 4.7}, "RPBE against r²SCAN+rVV10": {"on_each_pair's_order": {"agree": 3, "disagree": 0}, "mean_difference": -0.0667, "mean_absolute_difference_as_percent_of_the_mean_size": 42.1}, "CCSD(T) on a cluster against r²SCAN+rVV10": {"on_each_pair's_order": {"agree": 1, "disagree": 0}, "mean_difference": 0.295, "mean_absolute_difference_as_percent_of_the_mean_size": 17.6}, "ωB97M-V on a cluster against r²SCAN+rVV10": {"on_each_pair's_order": {"agree": 1, "disagree": 0}, "mean_difference": 0.14, "mean_absolute_difference_as_percent_of_the_mean_size": 8.3}}}]}